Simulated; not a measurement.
{"formula": "K3Li3MgBr8", "space_group": "R-3m", "property": "electric field gradients and quadrupole couplings", "method": {"name": "r²SCAN+rVV10", "program": "dft", "known_error": "In our tests on 74 crystals, 83 quadrupole couplings of various elements lay typically 10% from the measured ones, and within 25% four times in five, though small ones can be far off."}, "notes": ["The gradients are for atoms at rest. Vzz is the tensor's principal value of largest size. A coupling is the size of eQVzz/h, for the isotope's tabulated quadrupole moment Q (Stone, IAEA, INDC(NDS)-0833, 2021). A site's number counts its element's sites in the structure's order.", "The remaining notes are on the crystal's structure and ground state.", "The gap of a halide in r²SCAN+rVV10 is typically 25 to 35% too narrow, by our tests."], "structure": {"cell": {"a": 8.071, "c": 22.181}, "sites": [["K", "9d", 0.5, 0, 0.5], ["Li", "9e", 0.5, 0, 0], ["Mg", "3a", 0, 0, 0], ["Br", "6c", 0, 0, 0.2656], ["Br", "18h", 0.1625, 0.8375, 0.0665]], "relaxed_in": "r²SCAN+rVV10", "starting_structure": "a calculated one from the Alexandria database"}, "values": {"sites": {"K": {"Vzz_1e21_V_per_m2": -1.95, "asymmetry": 0.28, "isotope": "39K", "quadrupole_coupling_size_MHz": 2.84, "highest_NQR_line_MHz": 1.44}, "Li": {"Vzz_1e21_V_per_m2": 0.017, "asymmetry": 0.36, "isotope": "7Li", "quadrupole_coupling_size_MHz": 0.017, "highest_NQR_line_MHz": 0.008}, "Mg": {"Vzz_1e21_V_per_m2": 0.21, "asymmetry": 0.0, "isotope": "25Mg", "quadrupole_coupling_size_MHz": 1.03, "highest_NQR_line_MHz": 0.31}, "Br1": {"Vzz_1e21_V_per_m2": 1.92, "asymmetry": 0.0, "Vzz_axis": "along c", "isotope": "79Br", "quadrupole_coupling_size_MHz": 14.4, "highest_NQR_line_MHz": 7.18}, "Br2": {"Vzz_1e21_V_per_m2": 5.91, "asymmetry": 0.3, "Vzz_axis": "towards a neighbouring Mg", "isotope": "79Br", "quadrupole_coupling_size_MHz": 44.1, "highest_NQR_line_MHz": 22.4}}}, "ground_state": {"method": "r²SCAN+rVV10", "program": "dft", "energy_above_hull_meV_per_atom": 39, "magnetic_order": "none"}, "notes_on_the_results": {"notes": ["By Löwdin's projections, Br1's p orbital along the axis of Vzz holds 1.91 electrons, and the two across it 1.92 each on average; Br2's p orbital along the axis of Vzz holds 1.89 electrons, and the two across it 1.92 each on average. These counts move charge from anions to cations, so they compare only between sites with like neighbours, and to about 0.03 electron. In our tests an imbalance of under 0.2 electron followed the gradient poorly."]}, "run_times": {"this_property": ["r²SCAN+rVV10 single point with electric field gradients (15 atoms, 100 k-points): 25 s on 4 vCPUs (Intel Xeon).", "r²SCAN+rVV10 single point (15 atoms, 100 k-points): 33 s on 4 vCPUs (Intel Xeon).", "Together these used 3.9 vCPU-minutes."]}}